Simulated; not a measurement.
{"formula": "NaCa2GaF8", "space_group": "Cmmm", "property": "refractive index and optical absorption", "method": {"name": "r²SCAN by independent particles, moved to HSE06's gap, without excitons, local fields, phonons or spin–orbit coupling", "program": "dft", "known_error": "In our tests on 54 crystals with direct gaps over 1.2 eV, it missed the refractive index measured below the gap by 3% on average, while Abbe numbers were about a quarter too high, and absorption near the edge was often only half the measured."}, "notes": ["The onsets rest on HSE06's gap, which is too narrow in such halides, and leave out excitons, which lower a real edge and so take back part of that error. In our tests on five, that gap lay from 1.5 eV under the measured edge of absorption to 0.3 above it.", "The remaining notes are on the crystal's structure and ground state.", "The gap of a halide in r²SCAN is typically 25 to 35% too narrow, by our tests."], "structure": {"cell": {"a": 6.955, "b": 7.047, "c": 6.918}, "sites": [["Na", "2a", 0, 0, 0], ["Ca", "4l", 0, 0.5, 0.2512], ["Ga", "2d", 0, 0, 0.5], ["F", "4g", 0.3074, 0, 0], ["F", "4h", 0.2775, 0, 0.5], ["F", "8n", 0, 0.183, 0.3002]], "relaxed_in": "r²SCAN", "starting_structure": "a calculated one from the Alexandria database"}, "values": {"refractive_index_at_long_wavelengths": 1.4, "electronic_permittivity": 1.96, "refractive_index_at_589_nm": 1.41, "refractive_index_at_589_nm_by_polarisation": {"along a": 1.4, "along b": 1.4, "along c": 1.42}, "birefringence_at_long_wavelengths": 0.023, "birefringence_at_589_nm": 0.024, "abbe_number": 100, "onset_of_direct_absorption_at_1_per_μm_eV": 8.73, "onset_above_band_gap_eV": 0.16, "onset_of_direct_absorption_at_10_per_μm_eV": 9.43, "direct_absorption_at_589_nm_per_μm": 0, "efficiency_of_an_ideal_solar_cell_0.5_μm_thick_by_direct_absorption_percent": 0.0}, "ground_state": {"method": "r²SCAN", "program": "dft", "energy_above_hull_meV_per_atom": 47, "magnetic_order": "none"}, "notes_on_the_results": {"notes": ["Every transition is moved up by 1.42 eV, which makes the least direct gap 8.62 eV, as in HSE06. The band gap in HSE06 is 8.57 eV, and without phonons nothing is absorbed between the two.", "The transition across r²SCAN's least direct gap, at Γ, is allowed: its Kane energy 2|p|²/m is 1.05 eV, as a mean over polarisations (3.2 along a, 0.00 along b and 0.00 along c). That is summed over the 2 transitions within about 0.03 eV of the lowest.", "Some polarisation reaches 1 per μm at 8.63 eV, and at 8.95 eV all of them do, a spread of 0.32 eV. By axis, it is first reached at 8.63 eV along a, 8.84 eV along b and 8.95 eV along c.", "Up to 16 eV, the mean ε₂, smoothed by 0.1 eV, has peaks of 2.2 at 13.1 eV and 2.3 at 14.0 eV."]}, "run_times": {"this_property": ["HSE06 single point with band energies (12 atoms, 32 k-points, bands at 2 k-points): 17 s on 16 vCPUs (Intel Xeon).", "r²SCAN single point with independent-particle optics (12 atoms, 96 k-points, 48-point k-mesh for the optics, 101 bands, k·p interpolation between the k-points): 73 s on 4 vCPUs (Intel Xeon).", "r²SCAN single point with independent-particle optics (12 atoms, 96 k-points, 1 k-point for the optics, 38 empty bands): 24 s on 4 vCPUs (Intel Xeon).", "Together these used 11 vCPU-minutes."]}}